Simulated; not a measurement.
{"step": "AlH* → Al* + H*", "face": "NiAl(100)", "about": "Part of a network of reactions for the thermal atomic layer deposition of NiAl on itself. The slab was cut from the crystal at rev-vdW-DF2's lattice (a = 2.881 Å), and is 8.6 Å thick, with its lowest 57% of atoms held and Al outermost. In rev-vdW-DF2 its surface energy is 26% above that of the lowest face that was tried, (110), at chemical potentials midway between those of the film's equilibria with its two neighbouring solids. In rev-vdW-DF2's tests of this slab with Cl, CO and an adatom, a finer k-mesh than the energies' moved an energy of adsorption by up to 0.02 eV (1.4%), a wider cell (where the site was the same) by 0.007 eV (0.4%), and more held layers by 0.03 eV (1.9%), where the percentages are of those energies' mean size.", "method": "Plane-wave PAW DFT in our DFT code. rev-vdW-DF2 made the structures and vibrations, from starts that learned potentials proposed, and r²SCAN+rVV10, optB88-vdW and RPBE are single points on those structures. optB88-vdW is close kin to rev-vdW-DF2, so their agreement shows little, and RPBE has no dispersion, so it binds large fragments too weakly. A star marks what is adsorbed. Each fragment is alone in its cell on a clean face, where a film that grows is crowded and rough. Energies are electronic, with no zero-point energy unless they say so. The slab is Al48Ni36, with its lowest 48 atoms held, in a cell of 1.00 nm² by 22.5 Å, with a dipole correction. Its k-mesh is 2×2 shifted for structures and 3×3 shifted for energies, which are extrapolated from a Gaussian smearing of 0.2 eV. Each energy had a search for lower electronic states. rev-vdW-DF2's also tested for a magnet, and the other methods have spin only where it found one. Wavenumbers are with the slab held still, so by the reduced mass the stretch of a bond to one of its atoms is too low, by up to about half where that atom is much the lighter. Reactants and products are each at their lowest found, and apart, from runs that aren't among those timed here. Atoms count as bonded within 1.22 times the sum of their covalent radii plus 0.1 Å, and hollows of different stacking aren't told apart.", "search": "The learned potential PET-MAD began 18 scans and 40 guesses with the bonds half made, and refined the lowest, which it also tried at 24 other places. Another learned potential climbed from 32 copies of the lowest tops. DFT tried 1 of the lowest paths, and a lower one may exist. Moves between sites and conformers are taken to be faster than the step. One calculator jumped between all these structures, which is the likely cause of any warning on its trajectory's energy.", "known_errors": ["Against 15 barriers of small molecules on Ru, Rh, Ir and NiAl, derived from measurements (three are those of functionals that match molecular beams, one of them RPBE), the mean absolute error was 0.41 eV (46% of the mean size) in rev-vdW-DF2, 0.50 (55%) in r²SCAN+rVV10, 0.35 (39%) in optB88-vdW and 0.16 (18%) in RPBE. On average rev-vdW-DF2 put the 7 from the gas 0.56 eV (77%) too low, the 5 splittings on the surface 0.29 eV (31%) too low and the 3 recombinations 0.28 eV (22%) too high. In rev-vdW-DF2, 29 differences between them of over 0.2 eV (0.87 on average) were 58% off, and 86% had the right sign. So rev-vdW-DF2 missed our pass mark (0.2 eV and 25%, with differences under 50% off and 85% right in sign). RPBE met it. Trends between faces are barely tested. No measured case had a halogen, a precursor or a large ligand, or was on Mo or a silicide.", "In all 26 whole reactions that were checked against tabulated enthalpies (of metal halides, carbonyls and RuO₄), all four methods put the way from the gaseous precursor to the film too far uphill, by a mean 1.6 to 1.9 eV a molecule (47% to 57% of the mean size). Their spread doesn't show this error, and how it's shared among the steps is unknown.", "A random 162 steps were searched again on PET-MAD alone, about three times as hard and from another seed. In rev-vdW-DF2 its top was over 0.1 eV lower (about 14% of a typical barrier) in 24, and that much higher in 11. Only 10 of the lower ones were converged saddles that lead to the products, and those were at most 0.5 eV lower.", "As a test of the program alone, VASP made r²SCAN+rVV10 single points on the same structures for 1099 steps of smaller fragments without spin. Its barriers differed from our DFT code's by a mean 0.004 eV (0.6% of their mean size), and by at most 0.03."], "outcome": "The top is a saddle that was converged on DFT's forces, with a negative curvature along its mode. DFT relaxations from its two sides gave the structures before and after it. Those could stop at 0.05 eV/Å, so either may be a shelf and no true minimum.", "top_above_the_reactants_eV": {"rev-vdW-DF2": 0.42, "r²SCAN+rVV10": 0.47, "optB88-vdW": 0.46, "RPBE": 0.58, "range": "0.16 eV, 33% of their mean size (0.05 eV without RPBE)"}, "reaction_energy_eV": {"rev-vdW-DF2": -0.28, "r²SCAN+rVV10": -0.34, "optB88-vdW": -0.27, "RPBE": -0.15, "range": "0.19 eV, 73% of their mean size (0.07 eV without RPBE)", "signs": "agree"}, "rates": {"about": "By transition-state theory, at kT/h over the highest in free energy of the top and the two sides, with no tunnelling, diffusion or count of equivalent paths. Where two fragments meet, a constant is per site, and is to be multiplied by both coverages. The adsorbate's atoms vibrate harmonically on a rigid slab, with imaginary modes and those under 50 cm⁻¹ raised to that, which understates the entropy of what is loosely bound.", "°C": [200, 300, 400], "forward": {"rev-vdW-DF2_zero_point_change_to_the_top_eV": -0.04, "rev-vdW-DF2_prefactor_over_the_top_at_300_°C_per_s": "7.0e+12", "log10_rate_constant_per_s": {"rev-vdW-DF2": [8.7, 9.4, 10.0], "r²SCAN+rVV10": [8.2, 9.1, 9.7], "optB88-vdW": [8.3, 9.1, 9.7], "RPBE": [7.0, 8.1, 8.8], "range": [1.7, 1.3, 1.2], "range_without_RPBE": [0.5, 0.3, 0.3]}}, "backward": {"rev-vdW-DF2_zero_point_change_to_the_top_eV": -0.04, "rev-vdW-DF2_prefactor_over_the_top_at_300_°C_per_s": "1.0e+13", "log10_rate_constant_per_s": {"rev-vdW-DF2": [5.9, 7.2, 8.1], "r²SCAN+rVV10": [4.9, 6.3, 7.4], "optB88-vdW": [5.6, 7.0, 7.9], "RPBE": [5.6, 7.0, 7.9], "range": [1.0, 0.9, 0.7], "range_without_RPBE": [1.0, 0.9, 0.7]}}}, "in_rev-vdW-DF2": {"apart": {"AlH*": "Al to 4 Al", "Al*": "Al to 4 Al", "H*": "H to 1 Al"}, "along_the_path": {"before": {"eV_against_the_top_on_the_structures_mesh": -0.33, "parting_Al1–H2_Å": 1.78, "bonded": "Al to 4 Al; H to 1 Al"}, "top": {"eV_against_the_top_on_the_structures_mesh": 0.0, "parting_Al1–H2_Å": 2.79, "bonded": "Al to 4 Al; H to 1 Al"}, "after": {"eV_against_the_top_on_the_structures_mesh": -0.62, "parting_Al1–H2_Å": 4.5, "bonded": "Al to 4 Al; H to 1 Al"}}, "at_the_top": {"bonds_to_the_slab_Å": {"Al1–Al(s)": [2.62, 2.63, 2.63, 2.76], "H2–Al(s)": [1.66]}, "bader_charge_e": -0.66, "bader_charges_e": {"Al1": 0.04, "H2": -0.7}, "work_function_eV": {"clean": 4.22, "with_it": 4.33}, "largest_move_of_a_slab_atom_Å": 0.11, "wavenumbers_cm-1": "443i 175 201 211 456 1549", "structure_Å": "Al1 0.00 0.00 1.75; H2 -2.60 -1.00 1.53; Al(s) -2.14 -0.40 0.05; Al(s) 0.28 -1.99 0.06; Al(s) -0.53 1.98 0.10; Al(s) 1.93 0.43 0.01"}}, "run_times": ["a search for a fragment's poses with the learned potential PET-MAD (86 atoms): 123 s on 16 vCPUs (Intel Xeon).", "a search for a step's saddles with the learned potential PET-MAD (86 atoms): 481 s on 16 vCPUs (AMD EPYC).", "rev-vdW-DF2 search for a saddle and its ends in our DFT code, with the learned potential PET-MAD choosing the steps (86 atoms): 394 s on 16 vCPUs (Intel Xeon).", "rev-vdW-DF2 relaxation of a slab in our DFT code (84 atoms): 53 s on 16 vCPUs (Intel Xeon).", "rev-vdW-DF2 single point on a slab in our DFT code, with a search for lower electronic states, 3 runs (84 to 86 atoms): 33 to 204 s each on 16 vCPUs (AMD EPYC, Intel Xeon).", "r²SCAN+rVV10 single point on a slab in our DFT code, with a search for lower electronic states, 2 runs (84 to 86 atoms): 79 to 131 s each on 16 vCPUs (AMD EPYC).", "optB88-vdW single point on a slab in our DFT code, with a search for lower electronic states, 2 runs (84 to 86 atoms): 30 to 44 s each on 16 vCPUs (AMD EPYC).", "RPBE single point on a slab in our DFT code, with a search for lower electronic states, 2 runs (84 to 86 atoms): 25 to 97 s each on 16 vCPUs (AMD EPYC, Intel Xeon).", "searches for saddles and their ends with a learned potential, and not DFT (86 atoms): 16 s on one shared H100.", "rev-vdW-DF2 force constants of an adsorbate by finite differences in our DFT code (86 atoms): 167 s on 16 vCPUs (Intel Xeon)."]}